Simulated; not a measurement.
{"formula": "Cs3InGa8", "space_group": "I-4m2", "property": "relaxed structure and formation energy", "method": {"name": "r²SCAN", "program": "dft", "known_error": "On alloys and other crystals with few anions or none in our tests, it missed measured formation enthalpies by 0.05 eV per atom and volumes by 1.5% on average. Its competing phases and elements may have used any of our builds. Put on one zero, their energies agreed within 0.13 meV per atom in nine of ten, but about one magnetic run in fifty ended in another state."}, "notes": ["A learned potential took the relaxation's first steps, and DFT finished it. No distortion of lower symmetry was looked for, except any that an order of spins or orbitals brings, so the crystal may be unstable against one.", "The hull is built from a list of measured and predicted phases of these elements, in the same method. Most of those were relaxed by a learned potential and then loosely by DFT, which in a few left the potential's cell as it was.", "A label such as Cs1 counts that element's sites, in the structure's order.", "The formation energy is relative to bcc Cs, tetragonal In and α-Ga.", "Our list of phases has no other structure of this formula, so none was compared."], "caution": "Some of these results are doubtful; see the notes after them.", "structure": {"cell": {"a": 6.483, "c": 15.619}, "sites": [["Cs", "2a", 0, 0, 0], ["Cs", "4f", 0, 0.5, 0.129], ["In", "2b", 0, 0, 0.5], ["Ga", "8i", 0.2076, 0, 0.2245], ["Ga", "8i", 0.3115, 0, 0.3824]], "relaxed_in": "r²SCAN", "before_relaxation": {"source": "a calculated one from the Open Quantum Materials Database", "space_group": "I-4m2", "cell": {"a": 6.53, "c": 15.718}, "sites": [["Cs", "2a", 0, 0, 0], ["Cs", "4f", 0, 0.5, 0.1292], ["In", "2b", 0, 0, 0.5], ["Ga", "8i", 0.2083, 0, 0.2244], ["Ga", "8i", 0.3112, 0, 0.3848]]}}, "values": {"formation_energy_eV_per_atom": -0.234, "energy_above_hull_meV_per_atom": 0, "cohesive_energy_eV_per_atom": 2.5, "band_gap_eV": 0.4, "gap_is_direct": false, "least_direct_gap_eV": 0.59, "density_g_per_cm3": 5.42, "volume_Å3_per_atom": 27.35, "magnetic_order": "none", "dimensions_of_bonding": 3, "is_polar": false, "nearest_neighbours_Å": {"Ga–Ga": 2.44, "In–Ga": 2.73, "Cs–Ga": 3.76, "Cs–Cs": 3.78}, "neighbours": {"Cs1": "12 Ga (4 at 3.76 and 8 at 3.92 Å) and 4 Cs at 3.82 Å", "Cs2": "3 Cs (1 at 3.78 and 2 at 3.82 Å), 10 Ga (4 at 3.81, 4 at 3.82 and 2 at 4.04 Å) and 2 In at 3.82 Å", "In": "4 Ga at 2.73 Å and 4 Cs at 3.82 Å", "Ga1": "6 Ga at 2.56 to 2.81 Å and 3 Cs (1 at 3.76 and 2 at 3.81 Å) [1 more Ga at 3.79 Å]", "Ga2": "4 Ga (1 at 2.44, 1 at 2.56 and 2 at 2.81 Å), 1 In at 2.73 Å and 5 Cs (2 at 3.82, 2 at 3.92 and 1 at 4.04 Å) [2 more Ga at 3.97 to 4.04 Å]"}, "lowest_mixture_of_other_formulas": [{"formula": "CsGa3", "space_group": "I-4m2", "share_of_atoms": 0.8, "formation_energy_eV_per_atom": -0.226, "structure_is_from": "the Materials Project"}, {"formula": "Cs3In5Ga4", "space_group": "I-4m2", "share_of_atoms": 0.2, "formation_energy_eV_per_atom": -0.258, "structure_is_from": "OQMD"}], "energy_above_that_mixture_meV_per_atom": -2}, "notes_on_the_results": {"notes": ["With a gap as narrow as this crystal's, r²SCAN can put the wrong valley lowest, as it does in Ge.", "The relaxed crystal is itself among the listed phases, one from OQMD.", "No moments survive from a start with parallel spins.", "The band gap is indirect, from a point near k = (0.36, 0.36, 0) to a point near k = (0.39, 0.39, 0.97). At their nearest, the two edges' k-points lie 0.25 Å⁻¹ apart. The least direct gap lies at a point near k = (0.37, 0.37, 1). Here k is in the reciprocal axes of the conventional cell.", "In r²SCAN, a gap as narrow as this crystal's is often half the real one, or less."]}, "run_times": {"relaxation_and_ground_state": ["The learned potential PET-MAD, first guess at the structure, which DFT may not use (12 atoms): 9 s on 4 vCPUs (Intel Xeon).", "r²SCAN single point, 2 runs (12 atoms): 29 s (32 k-points, spin-polarised) and 31 s (147 k-points) on 4 vCPUs (Intel Xeon).", "r²SCAN relaxation (12 atoms, 75 k-points, 5 steps): 34 s on 4 vCPUs (Intel Xeon).", "r²SCAN single point with band energies, 2 runs (12 atoms, 75 k-points): 8 s (bands at 63 k-points) and 18 s (bands at 71 k-points) on 16 vCPUs.", "r²SCAN single point with band energies, 2 runs (12 atoms, 75 k-points): 30 s (bands at 12 k-points) and 53 s (bands at 38 k-points) on 4 vCPUs (Intel Xeon).", "Together these used 19 vCPU-minutes."]}}